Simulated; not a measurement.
{"formula": "BaAl2Si2", "space_group": "I4/mmm", "property": "relaxed structure and formation energy", "method": {"name": "r²SCAN", "program": "dft", "known_error": "On alloys and other crystals with few anions or none in our tests, it missed measured formation enthalpies by 0.05 eV per atom and volumes by 1.5% on average. Its competing phases and elements may have used any of our builds. Put on one zero, their energies agreed within 0.13 meV per atom in nine of ten, but about one magnetic run in fifty ended in another state."}, "notes": ["A learned potential took the relaxation's first steps, and DFT finished it. No distortion of lower symmetry was looked for, except any that an order of spins or orbitals brings, so the crystal may be unstable against one.", "The hull is built from a list of measured and predicted phases of these elements, in the same method. Most of those were relaxed by a learned potential and then loosely by DFT, which in a few left the potential's cell as it was.", "The states at the Fermi level are averaged over about 0.1 eV.", "A crystal with this formula and space group has been made, but this one began from another, predicted structure, and needn't have the same arrangement of atoms.", "The formation energy is relative to bcc Ba, fcc Al and diamond Si."], "values": {"formation_energy_eV_per_atom": -0.24, "energy_above_hull_meV_per_atom": 130, "cohesive_energy_eV_per_atom": 3.95, "band_gap_eV": 0.0, "states_at_fermi_level_per_eV_per_atom": 0.29, "unenhanced_sommerfeld_coefficient_mJ_per_K2_per_mol_of_atoms": 0.69, "density_g_per_cm3": 3.68, "volume_Å3_per_atom": 22.32, "magnetic_order": "none", "dimensions_of_bonding": 3, "is_polar": false, "nearest_neighbours_Å": {"Al–Si": 2.62, "Ba–Si": 3.46}, "neighbours": {"Ba": "8 Si at 3.46 Å and 10 Al (8 at 3.58 and 2 at 3.74 Å)", "Al": "4 Si at 2.62 Å, 1 Al at 2.73 Å and 5 Ba (4 at 3.58 and 1 at 3.74 Å)", "Si": "4 Al at 2.62 Å, 4 Si at 3.31 Å and 4 Ba at 3.46 Å"}, "lowest_mixture_of_other_formulas": [{"formula": "BaAlSi", "space_group": "P-6m2", "share_of_atoms": 0.6, "formation_energy_eV_per_atom": -0.469, "structure_is_from": "the Materials Project"}, {"formula": "Al", "share_of_atoms": 0.2}, {"formula": "Si", "share_of_atoms": 0.2}], "energy_above_that_mixture_meV_per_atom": 42}, "measured": ["Measured on BaAl2Si2 (Pnma): volume 23.12 Å³/atom (10 K, diffraction).", "Measured on BaAl2Si2 (Pnma): volume 23.16 Å³/atom (298 K, diffraction)."], "structure": {"cell": {"a": 4.675, "c": 10.212}, "sites": [["Ba", "2a", 0, 0, 0], ["Al", "4e", 0, 0, 0.3662], ["Si", "4d", 0, 0.5, 0.25]], "relaxed_in": "r²SCAN", "before_relaxation": {"source": "a calculated one from the Alexandria database", "space_group": "I4/mmm", "cell": {"a": 4.695, "c": 10.211}, "sites": [["Ba", "2a", 0, 0, 0], ["Al", "4e", 0, 0, 0.3663], ["Si", "4d", 0, 0.5, 0.25]]}}, "notes_on_the_results": {"notes": ["The crystal lies 130 meV per atom above another structure of this formula, a measured one (COD 4308097) in space group Pnma. That structure has a formation energy of −0.369 eV per atom and 23.4 Å³ per atom, and is listed with 20 atoms in its primitive cell. On its own mesh of k-points, that structure's gap is zero in r²SCAN.", "No moments survive from a start with parallel spins."]}, "run_times": {"relaxation_and_ground_state": ["The learned potential PET-MAD, first guess at the structure, which DFT may not use (5 atoms): 13 s on 4 vCPUs (AMD EPYC).", "r²SCAN single point, 4 runs (5 atoms): from 7 s (288 k-points, light settings) to 13 s (864 k-points) on 4 vCPUs (Intel Xeon), summing to 40 s.", "r²SCAN relaxation (5 atoms, 400 k-points, 6 steps): 13 s on 4 vCPUs (Intel Xeon).", "r²SCAN single point with band energies (5 atoms, 400 k-points, bands at 199 k-points): 15 s on 4 vCPUs (Intel Xeon).", "Together these used 5.4 vCPU-minutes."]}}